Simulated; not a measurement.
{"formula": "CuCo3(PO4)4", "space_group": "Pm", "property": "effective masses", "method": {"name": "r²SCAN+U without spin–orbit coupling or phonons, as the bare bands' conductivity masses, averaged over each edge's carriers at 300 K", "program": "The DFT code and BoltzTraP2 26.3.1"}, "notes": ["A carrier's mass is the harmonic mean over directions.", "The distance to the next band is the least at one k-point, among the states within 0.1 eV of the edge.", "The masses are averaged over magnetic domains.", "The moments are held in their order, which a real crystal may have lost at 300 K. Another order, even of nearly the same energy, can halve or double a heavy mass.", "These masses can depend strongly on the U, and with the same U two codes differed by a quarter in one of our tests. Real carriers in such a crystal may hop as small polarons, which are left out.", "The remaining notes are on the crystal's structure and ground state.", "r²SCAN binds monovalent Cu in oxides too weakly against divalent Cu and the metal, by about 0.1 eV for each Cu atom in our test against measurement. So it makes Cu₂O unstable against CuO and Cu, though the real one is stable.", "In our tests on oxides, the gap in r²SCAN with a U missed measured ones by 0.5 eV on average, and was about as often too wide as too narrow.", "r²SCAN+U can choose the wrong magnetic order, or give one to a crystal that really has none."], "caution": "Some of these results are doubtful; see the notes after them.", "values": {"electron_mass_mₑ": 1.4, "electron_masses_by_direction_mₑ": {"along b": 0.53, "along [101]": 5.3, "at 26° from a": 32}, "electron_density_of_states_mass_mₑ": 3.0, "effective_density_of_conduction_states_at_300_K_per_cm3": 1.3e+20, "distance_to_the_next_conduction_band_of_its_spin_eV": 0.46, "hole_mass_mₑ": 7.1, "hole_masses_by_direction_mₑ": {"at 3° from [10−1]": 3.7, "along b": 9.0, "at 23° from the normal to the bc plane": 29}, "hole_density_of_states_mass_mₑ": 10, "effective_density_of_valence_states_at_300_K_per_cm3": 8.4e+20, "distance_to_the_next_valence_band_of_its_spin_eV": 0.01}, "structure": {"cell": {"a": 4.824, "b": 5.85, "c": 9.726, "beta": 92.45}, "sites": [["Cu", "1a", 0.0808, 0, -0.0226], ["Co", "1a", 0.3991, 0, 0.5071], ["Co", "1b", 0.5084, 0.5, 0.0693], ["Co", "1b", 0.8997, 0.5, 0.5495], ["P", "1a", 0.5435, 0, 0.1831], ["P", "1a", 0.8569, 0, 0.6797], ["P", "1b", 0.0253, 0.5, 0.877], ["P", "1b", 0.3243, 0.5, 0.376], ["O", "1a", 0.1669, 0, 0.6558], ["O", "1a", 0.2273, 0, 0.1507], ["O", "1a", 0.578, 0, 0.3406], ["O", "1a", 0.8235, 0, 0.8361], ["O", "1b", 0.0852, 0.5, 0.7239], ["O", "1b", 0.2641, 0.5, 0.2223], ["O", "1b", 0.6399, 0.5, 0.4044], ["O", "1b", 0.7205, 0.5, 0.9006], ["O", "2c", 0.1919, 0.3018, 0.9516], ["O", "2c", 0.1825, 0.2953, 0.4479], ["O", "2c", 0.6768, 0.213, 0.1206], ["O", "2c", 0.6973, 0.204, 0.6121]], "relaxed_in": "r²SCAN+U (U = 2.3 eV on Co)", "starting_structure": "a calculated one from the Materials Project"}, "ground_state": {"method": "r²SCAN+U", "program": "dft", "energy_above_hull_meV_per_atom": 70, "magnetic_order": "antiferromagnetic", "kind_of_order_is_decided_in_this_method": false}, "notes_on_the_results": {"notes": ["The gap of these bands, 0.53 eV, is well under HSE06's, 1.60, but HSE06 can overstate the gaps of such compounds, so either may be the nearer.", "The real crystal may be a metal, without these band edges.", "The magnetic cell is twice as large as the crystal's primitive cell. That folds the bands, so the next band can be the same one, brought from another wavevector.", "The remaining notes are on the crystal's structure and ground state.", "The crystal's relaxation moved far from the starting structure.", "In its magnetic order, a distortion shifts atoms by up to 0.01 Å, which is averaged out in the structure that is given."], "on_the_method": {"known_error": "We have no test on magnets or on bands as narrow as its holes', whose masses depend strongly on the functional and the U, and whose real carriers often hop as small polarons."}}, "run_times": {"this_property": ["r²SCAN+U single point with band energies, 9 runs (48 atoms, 96 k-points, spin-polarised): from 77 s (bands at 1 k-point) to 5.0 min (bands at 160 k-points) on 16 vCPUs (AMD EPYC), summing to 33 min.", "BoltzTraP2, band interpolation and Boltzmann transport (48 atoms, 22 bands, 582 irreducible k-points): 10 s on 4 vCPUs (AMD EPYC).", "Together these used 8.9 vCPU-hours."]}}